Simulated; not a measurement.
{"formula": "CrPN3", "space_group": "Amm2", "property": "magnetic ground state among collinear orders", "method": {"name": "r²SCAN", "program": "dft", "known_error": "On metals of V to Ni other than oxides and halides in our tests, it told rightly whether a magnet has a net moment or is an antiferromagnet in 82 of 96, made strong magnets' net moments 14% too large on average, and gave moments to 13 of 22 that have no magnetic order. Its competing phases and elements may have used any of our builds. Put on one zero, their energies agreed within 0.13 meV per atom in nine of ten, but about one magnetic run in fifty ended in another state."}, "notes": ["The moments are spins alone, and a site's is that within a sphere whose radius is about 0.4 of its atom's shortest bond.", "A label such as N1 counts that element's sites, in the structure's order.", "Plain r²SCAN's moments in the antiferromagnetic metals that we tested were about right where the measured ones are large, but 1 to 2 μB too high where those are about 2 μB or less. Plain r²SCAN also gives moments, small or large, to many metals that have no magnetic order."], "caution": "Some of these results are doubtful; see the notes after them.", "structure": {"cell": {"a": 2.742, "b": 5.22, "c": 8.365}, "sites": [["Cr", "2a", 0, 0, 0], ["P", "2b", 0.5, 0, 0.3422], ["N", "2a", 0, 0, 0.227], ["N", "4e", 0.5, 0.2407, 0.9447]], "relaxed_in": "r²SCAN", "starting_structure": "a calculated one from the Alexandria database"}, "values": {"magnetic_order": "antiferromagnetic", "kind_of_order_is_decided_in_this_method": true, "net_moment_μB_per_formula_unit": 0.0, "site_moments_μB": {"Cr": [1.57, -1.57], "N1": [0.04, -0.04]}, "list_of_orders": [{"order": "parallel spins (1.9 μB on Cr)", "energy_meV_per_magnetic_atom": 0}, {"order": "the ground state's order (spins opposed in all of the Cr–Cr pairs at 2.78 Å, none at 4.90 Å and none at 5.22 Å)", "energy_meV_per_magnetic_atom": 8.4}, {"order": "spins opposed in all of the Cr–Cr pairs at 2.78 Å, half at 4.90 Å and none at 5.22 Å", "energy_meV_per_magnetic_atom": 13.0}, {"order": "spins opposed in all of the Cr–Cr pairs at 2.78 Å, all at 4.90 Å and none at 5.22 Å", "energy_meV_per_magnetic_atom": 15.8}]}, "ground_state": {"method": "r²SCAN", "program": "dft", "energy_above_hull_meV_per_atom": 157}, "notes_on_the_results": {"notes": ["By their coarse meshes of k-points, the list's energies can be several meV off.", "Spins are opposed in all of the Cr–Cr pairs at 2.74 Å. The spins form alternating (100) layers, 2.7 Å apart.", "This is the lowest state found from 13 collinear starts. The list's distances and energies, per Cr, are from rougher runs with fewer k-points, on the structure relaxed from parallel spins. With the two compared states relaxed and with the full k-points, this state lies 43 meV per Cr below parallel spins. The list leaves out further states, from +16.8 up.", "This order ends lower than in the list, after a relaxation that strains the crystal by up to 1.5% and shifts atoms by up to 0.05 Å."]}}